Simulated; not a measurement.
{"formula": "USi3", "space_group": "Pm-3m", "property": "Bader charges", "method": {"name": "r²SCAN, with Bader's analysis of the density", "program": "our DFT code", "known_error": "In our tests on over 100 crystals, our DFT code's and VASP's mean charges of an element differed by 0.01 e in the median, and by about 0.3 e at most, in perchlorates, where our DFT code's match a calculation with all the electrons."}, "notes": ["A Bader charge is not an oxidation state: in a salt it's usually smaller, and in an alloy it also counts how the atoms share the space.", "Our own script averages the atoms' charges, and gives any maximum of the density on a bond between two like atoms of a non-metal or metalloid to those atoms.", "Electrons between the atoms, as in an electride, count as an atom's unless the density has a maximum there.", "The values leave out spin–orbit coupling.", "The remaining notes are on the crystal's structure and ground state.", "A partly filled 5f shell has several states in r²SCAN, and a calculation can end in one that is up to 0.1 eV per atom above the lowest, with another gap and another ranking of the magnetic orders. In our tests, r²SCAN's volumes for metals with moments on uranium ran from 4% too small to 7% too large.", "DFT can miss strong correlation in the 5f bands of uranium, so the real states at the Fermi level may be quite different."], "caution": "The crystal's structure or ground state is in some doubt; see the notes after the results.", "values": {"mean_charges_e": {"U": 1.16, "Si": -0.39}, "mean_basin_volumes_Å3": {"U": 18.0, "Si": 15.7}}, "structure": {"cell": {"a": 4.026}, "sites": [["U", "1a", 0, 0, 0], ["Si", "3c", 0, 0.5, 0.5]], "relaxed_in": "r²SCAN", "starting_structure": "a measured one from the Crystallography Open Database"}, "ground_state": {"method": "r²SCAN", "program": "our DFT code", "energy_above_hull_meV_per_atom": 13, "magnetic_order": "antiferromagnetic"}, "notes_on_the_results": {"notes": ["The remaining notes are on the crystal's structure and ground state.", "The ground state's moments on uranium are the spins alone, without the orbital moments that spin–orbit coupling brings. The real moments on uranium, and their order, may be quite different, and in many such metals they vanish.", "Only some starts reach its moments, and DFT often gives such a metal moments that the real one lacks, so this one's may not be real.", "In its magnetic order, a distortion strains the crystal by up to 0.7%, which is averaged out in the structure that is given.", "Spin–orbit coupling takes the ground state's density of states at the Fermi level from 0.46 to 0.72 per eV per atom. So large a change may come from a sharp peak, and is then unreliable.", "Spin–orbit coupling takes the ground state's largest spin moment from 1.10 to 0.72 μB."]}, "run_times": {"this_property": ["Our DFT code, r²SCAN single point with Bader charges (8 atoms, 648 k-points, spin-polarised): 42 s on 4 vCPUs (AMD EPYC)."]}}